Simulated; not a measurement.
{"formula": "YSc2Ga6", "space_group": "P6/mmm", "property": "electric field gradients and quadrupole couplings", "method": {"name": "r²SCAN", "program": "dft", "known_error": "In our tests on 74 crystals, 83 quadrupole couplings of various elements lay typically 10% from the measured ones, and within 25% four times in five, though small ones can be far off."}, "notes": ["The gradients are for atoms at rest. Vzz is the tensor's principal value of largest size. A coupling is the size of eQVzz/h, for the isotope's tabulated quadrupole moment Q (Stone, IAEA, INDC(NDS)-0833, 2021)."], "caution": "Some of these results are doubtful; see the notes after them.", "structure": {"cell": {"a": 7.375, "c": 3.54}, "sites": [["Y", "1a", 0, 0, 0], ["Sc", "2c", "1/3", "2/3", 0], ["Ga", "6k", 0.3364, 0, 0.5]], "relaxed_in": "r²SCAN", "starting_structure": "a calculated one from the Alexandria database"}, "values": {"sites": {"Y": {"Vzz_1e21_V_per_m2": -2.05, "asymmetry": 0.0}, "Sc": {"Vzz_1e21_V_per_m2": -0.7, "asymmetry": 0.0, "isotope": "45Sc", "quadrupole_coupling_size_MHz": 3.72, "highest_NQR_line_MHz": 0.797}, "Ga": {"Vzz_1e21_V_per_m2": 3.64, "asymmetry": 0.7, "Vzz_axis": "along c", "isotope": "69Ga", "quadrupole_coupling_size_MHz": 15.1, "highest_NQR_line_MHz": 8.12}}}, "ground_state": {"method": "r²SCAN", "program": "dft", "energy_above_hull_meV_per_atom": 45, "magnetic_order": "none"}, "notes_on_the_results": {"notes": ["By Löwdin's projections, Ga's p orbital along the axis of Vzz holds 0.81 electrons, and the two across it 0.80 each on average. These counts move charge from anions to cations, so they compare only between sites with like neighbours, and to about 0.03 electron. In our tests an imbalance of under 0.2 electron followed the gradient poorly.", "At Y and Sc, a coarser mesh of k-points may change the gradient by up to a quarter, or by 0.04 × 10²¹ V/m² where it is small."]}, "run_times": {"this_property": ["r²SCAN single point with electric field gradients (9 atoms, 2,783 k-points): 13 s on 16 vCPUs (AMD EPYC).", "r²SCAN single point with electric field gradients (9 atoms, 1,458 k-points): 22 s on 4 vCPUs (AMD EPYC).", "r²SCAN single point (9 atoms, 686 k-points): 21 s on 4 vCPUs (AMD EPYC).", "Together these used 6.3 vCPU-minutes."]}}